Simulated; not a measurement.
{"formula": "TaNbMo", "space_group": "I4mm", "property": "orbital make-up of the electronic states", "method": {"name": "r²SCAN, with Löwdin's projections of the states", "program": "our DFT code", "known_error": "In our tests on 61 crystals, our DFT code and VASP agreed within 0.05 eV on a centre and 1 point on a share nine times in ten, but another choice of orbitals often changes a share by 10 to 60% of itself, and typically moves a centre by 0.1 eV, or by 0.3 for an early metal's d and 0.7 for a metal's p."}, "notes": ["Our DFT code projects the states on free atoms' orbitals, made orthogonal by Löwdin's method, and our own script averages over energy, so counts and shares are approximate.", "A shell's centre is the mean energy of the middle 80% of its filled states, over all its element's atoms, and its marks are the means around their 10% and 90% points. Its count includes its share of the bonds, so a formally empty shell has one too.", "Energies are from the Fermi level, and states are counted down to −17 eV. A shell may have gaps between its marks, so its centre is a mean and needn't be a level. Weight in a distant band can pull a mark far out, and the centre too.", "Densities of states are of both spins, and are converged to about 5%, except beside narrow peaks and in dips. Those at the Fermi level are averaged over about 0.1 eV, so beside a steep edge they take in its tail.", "The rest of the states lies in shells that aren't named, such as most elements' outer s, or in no orbital, as between the atoms. Most metals' empty p shells aren't projected on, so their neighbours' counts and shares take in part of that weight.", "These states are calculated without spin–orbit coupling, which would split Ta 5d."], "values": {"filled_shells": {"Ta 5d": {"electrons_per_atom": 3.9, "centre_eV": -1.9, "lower_mark_eV": -3.7, "upper_mark_eV": -0.4}, "Nb 4d": {"electrons_per_atom": 4.2, "centre_eV": -1.88, "lower_mark_eV": -3.8, "upper_mark_eV": -0.4}, "Mo 4d": {"electrons_per_atom": 5.3, "centre_eV": -1.93, "lower_mark_eV": -3.7, "upper_mark_eV": -0.4}}, "states_at_the_fermi_level_per_eV_per_atom": 0.89, "mean_states_per_eV_per_atom_in_ranges_from_the_fermi_level": {"−1.5 to 0 eV": 1.32, "−0.3 to 0 eV": 1.17, "0 to 0.3 eV": 0.67, "0 to 1.5 eV": 0.46}, "shares_at_the_fermi_level_percent": {"Mo 4d": 31, "Nb 4d": 27, "Ta 5d": 26, "the rest": 16}, "states_at_the_fermi_level_per_eV_per_atom_of_its_element": {"Ta 5d": 0.7, "Nb 4d": 0.72, "Mo 4d": 0.82}}, "structure": {"cell": {"a": 3.227, "c": 9.855}, "sites": [["Ta", "2a", 0, 0, 0], ["Nb", "2a", 0, 0, 0.3193], ["Mo", "2a", 0, 0, 0.66]], "relaxed_in": "r²SCAN", "starting_structure": "a calculated one from the Alexandria database"}, "ground_state": {"method": "r²SCAN", "program": "our DFT code", "energy_above_hull_meV_per_atom": 6, "magnetic_order": "none"}, "notes_on_the_results": {"notes": ["Within 1.5 eV of the Fermi level the density of states, per eV and atom and averaged over about 0.1 eV, is highest (1.55) at −0.55 eV. It stays above half of that from −2.18 to +0.08 eV, which reaches beyond those 1.5 eV. Within 1.5 eV of the Fermi level it is lowest (0.35) at +0.80 eV."]}, "run_times": {"this_property": ["Our DFT code, r²SCAN single point with density of states (3 atoms, 12×12×12 k-mesh, 21×21×21 k-mesh for the density of states): 42 s on 4 vCPUs (AMD EPYC)."]}}